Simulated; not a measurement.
{"formula": "AsIO5", "space_group": "Cc", "property": "spin–orbit splittings at the band edges", "method": {"name": "r²SCAN with spin–orbit coupling", "program": "dft", "known_error": "In our tests on 11 semiconductors with no atom heavier than tellurium, r²SCAN's split-off energies were typically 5% under the measured ones (in Carrier and Wei, arXiv:cond-mat/0403409), while its gaps are usually too narrow, and its spin splittings have had only one test against measurement (Sakano et al., arXiv:1205.3005)."}, "notes": ["The bands, and so the gap, were made self-consistent with spin–orbit coupling, with no atom moved.", "Coordinates of k are in the reciprocal axes of the conventional cell.", "The remaining notes are on the crystal's structure and ground state.", "The gap in r²SCAN is typically 20 to 30% too narrow, by our tests."], "values": {"r²SCAN_gap_without_the_coupling_eV": 3.05, "r²SCAN_gap_with_the_coupling_eV": 3.0, "valence_top_at": "near k = (0.01, 0, −0.01)", "conduction_bottom_at": "near k = (0.45, 0.48, −0.51)", "valence_spin_splitting_meV": 5, "valence_spin_splitting_coefficient_α_eV_Å": 0.18, "conduction_spin_splitting_meV": 12, "conduction_spin_splitting_coefficient_α_eV_Å": 0.19}, "structure": {"cell": {"a": 7.938, "b": 7.296, "c": 8.132, "beta": 115.31}, "sites": [["As", "4a", 0, 0.1388, 0], ["I", "4a", 0.2481, 0.2484, 0.7486], ["O", "4a", 0.0526, 0.3427, 0.5708], ["O", "4a", 0.1219, 0.2788, 0.925], ["O", "4a", 0.1533, 0.0196, 0.182], ["O", "4a", 0.3495, 0.4848, 0.3203], ["O", "4a", 0.3807, 0.2181, 0.5741]], "relaxed_in": "r²SCAN", "starting_structure": "a calculated one from the Alexandria database"}, "ground_state": {"method": "r²SCAN", "program": "dft", "energy_above_hull_meV_per_atom": 49, "magnetic_order": "none"}, "notes_on_the_results": {"notes": ["Without the coupling, neither edge is a threefold level that lies clear of the other bands, so no split-off energy is given.", "Spins at the valence edge: the band's two branches lie 4.5 meV apart. The edge lies 0.013 Å⁻¹ from Γ, where time reversal makes them meet, and 1.2 meV higher than the band there. Near Γ they part by 2αk, with a linear coefficient α of 0.18 eV Å along [1 0 −1] and next to nothing across it. The spins keep mostly to one axis, along [0 1 0]. Their component along it makes up 93% of their squared length, with each direction of k weighted by its splitting squared. Rashba's pattern makes up 75% of the spins' squared length, with the same weights.", "Spins at the conduction edge: the band's two branches lie 12 meV apart. The edge lies 0.052 Å⁻¹ from the zone-boundary point k = (0.5, 0.5, −0.5), where time reversal makes them meet, and 2.0 meV lower than the band there. Near that point they part by 2αk, with a linear coefficient α of 0.19 eV Å roughly along [2 3 −2], 0.08 roughly along [2 1 3], and next to nothing at right angles to both. The edge's offset is partly in a direction with less splitting, and parts the levels only as 0.032 Å⁻¹ would at the largest α. The spins mix Rashba's pattern with a radial one. Their component along any one axis makes up at most 83% of their squared length, with each direction of k weighted by its splitting squared. The points that are equivalent to it, or nearly, have other axes, and over them all the share is 49%. Rashba's pattern makes up 23% of the spins' squared length, with the same weights."]}, "run_times": {"this_property": ["r²SCAN+SOC single point with band energies (14 atoms, 48 k-points, with a search for the band edges over many further k-points): 17 s on 16 vCPUs (AMD EPYC)."]}}